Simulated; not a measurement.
{"fragment": "Ru(CH3C(O)CC(CH3)O)(acac)2", "formula": "RuC15H20O6", "abbreviations": {"acac": "acetylacetonate, C5H7O2"}, "face": "RuAl(100)", "about": "Part of a network of reactions for the thermal atomic layer deposition of RuAl on itself. The slab was cut from the crystal at rev-vdW-DF2's lattice (a = 2.993 Å), and is 8.8 Å thick, with its lowest 57% of atoms held and Al outermost. In rev-vdW-DF2 it had the lowest surface energy of 8 endings of 5 low-index faces that aren't polar, each in its smallest cell, at chemical potentials midway between those of the film's equilibria with its two neighbouring solids. In rev-vdW-DF2's tests of this slab with Cl, CO and an adatom, a finer k-mesh than the energies' moved an energy of adsorption by up to 0.02 eV (0.9%), a wider cell (where the site was the same) by 0.02 eV (0.9%), and more held layers by 0.02 eV (1.2%), where the percentages are of those energies' mean size.", "method": "Plane-wave PAW DFT. rev-vdW-DF2 made the structures and vibrations, from starts that learned potentials proposed, and r²SCAN+rVV10, optB88-vdW and RPBE are single points on those structures. optB88-vdW is close kin to rev-vdW-DF2, so their agreement shows little, and RPBE has no dispersion, so it binds large fragments too weakly. A star marks what is adsorbed. Each fragment is alone in its cell on a clean face, where a film that grows is crowded and rough. Energies are electronic, with no zero-point energy unless they say so. The slab is Al72Ru54, with its lowest 72 atoms held, in a cell of 1.61 nm² by 30 Å, with a dipole correction. Its k-mesh is 2×2 shifted for structures and 3×3 for energies, which are extrapolated from a Gaussian smearing of 0.2 eV. Each energy had a search for lower electronic states. rev-vdW-DF2's also tested for a magnet, and the other methods have spin only where it found one. Free molecules and solids were relaxed in rev-vdW-DF2 too, in cells and meshes of their own, and each method has one cutoff for them and the slab. Atoms count as bonded within 1.22 times the sum of their covalent radii plus 0.1 Å, and hollows of different stacking aren't told apart. Wavenumbers are with the slab held still, so by the reduced mass the stretch of a bond to one of its atoms is too low, by up to about half where that atom is much the lighter.", "search": "The learned potential PET-MAD relaxed 112 starts, which were made by docking it at random sites. It then tried 96 changes to the lowest. Another learned potential relaxed 144 more starts. DFT relaxed 3 of the proposed structures.", "known_errors": ["Against 9 binding energies of H, O and small molecules on Ru, Rh and Ir, derived from measurements, the mean absolute error was 0.33 eV (29% of the mean size) in rev-vdW-DF2, 0.49 (43%) in r²SCAN+rVV10, 0.33 (29%) in optB88-vdW and 0.29 (25%) in RPBE. In rev-vdW-DF2, all of them were too strong. RPBE's error is mostly that of NH₃ and two alkanes, which it binds too weakly or not at all. In rev-vdW-DF2, 7 differences between them of over 0.2 eV (0.61 on average) were 25% off, and 100% had the right sign. So rev-vdW-DF2 missed our pass mark (0.2 eV and 25%, with differences under 50% off and 85% right in sign). Trends between faces are barely tested. No measured case had a halogen, a precursor or a large ligand, or was on Mo or a compound.", "In all 26 whole reactions that were checked against tabulated enthalpies (of metal halides, carbonyls and RuO₄), all four methods put the way from the gaseous precursor to the film too far uphill, by a mean 1.6 to 1.9 eV a molecule (47% to 57% of the mean size). Their spread doesn't show this error, and how it's shared among the steps is unknown.", "A random 75 early fragments were searched again, about three times as hard and from another seed. In rev-vdW-DF2 that found a state over 0.1 eV lower (3% of a mean formation energy) in 6 of them, by at most 0.8 eV. The larger ones among them had had about 50 to 65 starts on PET-MAD, where later ones have 112."], "first_starts_that_became_something_else_on_PET-MAD": {"Ru(CH3C(O)CC(CH3)O)(acac)* + acac*": 6, "RuO(CH3CCC(CH3)O)(acac)2*": 3, "Ru(cyclo[C(CH3)(O)C(CH3)(O)C])(acac)2*": 2, "Ru(acac)2* + CH3C(O)CC(CH3)O*": 2, "others": 5}, "formation_energy_eV": {"reaction": "Ru(solid) + 15 CH4(g) + 6 H2O(g) → Ru(CH3C(O)CC(CH3)O)(acac)2* + 26 H2(g)", "rev-vdW-DF2": 11.26, "r²SCAN+rVV10": 13.28, "optB88-vdW": 10.18, "RPBE": 17.52, "range": "7.34 eV, 56% of their mean size (3.10 eV without RPBE)", "signs": "agree"}, "in_rev-vdW-DF2": {"bonded": "Ru to 4 Al; O to 1 Al (×6); C to 1 Al (×2)", "bonds_to_the_slab_Å": {"Ru1–Al(s)": [2.73, 2.78, 2.98, 3.02], "O7–Al(s)": [1.85], "C10–Al(s)": [2.18], "O15–Al(s)": [1.86], "O21–Al(s)": [1.84], "O29–Al(s)": [1.8], "O35–Al(s)": [1.8], "C36–Al(s)": [2.1], "O42–Al(s)": [1.94]}, "own_bonds_Å": {"C2–C6": 1.5, "Ru1–O7": 2.09, "C6–O7": 1.37, "C6–C8": 1.37, "C8–C10": 1.47, "C10–C11": 1.53, "Ru1–O15": 2.07, "C10–O15": 1.48, "Ru1–C20": 2.16, "C16–C20": 1.52, "Ru1–O21": 2.15, "C20–O21": 1.36, "C20–C22": 1.46, "C22–C24": 1.37, "C24–C25": 1.51, "C24–O29": 1.33, "C30–C34": 1.51, "C34–O35": 1.33, "C34–C36": 1.37, "C36–C37": 1.41, "C37–C38": 1.49, "Ru1–O42": 2.11, "C37–O42": 1.32}, "bader_charge_e": -4.83, "bader_charges_e": {"Ru1": 0.61, "C2": 0.04, "C6": 0.44, "O7": -1.28, "C8": -0.09, "C10": -0.08, "C11": 0.03, "O15": -1.21, "C16": 0.03, "C20": 0.49, "O21": -1.27, "C22": -0.03, "C24": 0.62, "C25": 0.02, "O29": -1.38, "C30": 0.02, "C34": 0.64, "O35": -1.37, "C36": -0.59, "C37": 0.63, "C38": 0.01, "O42": -1.26}, "work_function_eV": {"clean": 3.39, "with_it": 3.35}, "largest_move_of_a_slab_atom_Å": 0.23, "poses_and_their_eV_above_it_on_the_structures_mesh": [["Ru to 4 Al; O to 1 Al (×6); C to 1 Al (×2)", 0.0], ["Ru to 4 Al; O to 1 Al (×6); C to 1 Al (×2)", 0.09], ["Ru to 4 Al; C to 1 Al (×2); O to 1 Al (×5)", 0.17]], "structure_Å": "Ru1 0.00 0.00 1.98; C2 3.83 0.35 3.54; H3 4.55 1.12 3.87; H4 4.38 -0.46 3.06; H5 3.32 -0.05 4.43; C6 2.80 0.93 2.61; O7 2.09 -0.03 1.94; C8 2.48 2.26 2.62; H9 3.15 2.89 3.23; C10 1.31 2.97 2.09; C11 0.80 4.03 3.06; H12 1.60 4.76 3.29; H13 -0.04 4.58 2.62; H14 0.46 3.58 4.01; O15 0.18 2.05 1.84; C16 -0.90 -1.74 4.31; H17 -1.84 -1.27 4.01; H18 -1.12 -2.76 4.67; H19 -0.46 -1.19 5.16; C20 0.09 -1.81 3.16; O21 -0.49 -2.10 1.96; C22 1.40 -2.35 3.49; H23 1.87 -1.88 4.36; C24 2.07 -3.42 2.96; C25 3.40 -3.84 3.51; H26 3.74 -3.20 4.34; H27 3.35 -4.88 3.87; H28 4.17 -3.82 2.72; O29 1.60 -4.20 1.99; C30 -5.06 -0.74 3.79; H31 -4.93 -1.79 3.48; H32 -4.19 -0.44 4.40; H33 -5.97 -0.71 4.41; C34 -5.24 0.12 2.57; O35 -6.38 -0.13 1.93; C36 -4.28 0.99 2.11; C37 -2.96 0.97 2.61; C38 -2.42 1.84 3.69; H39 -3.20 2.07 4.43; H40 -2.07 2.79 3.25; H41 -1.53 1.38 4.17; O42 -2.10 0.19 1.98; Al(s) -0.20 1.96 0.02; Al(s) 1.97 -0.23 0.10; Al(s) -2.34 -0.22 0.09; Al(s) -0.18 -2.35 0.17; Al(s) 1.85 3.88 0.19; Al(s) 1.88 -4.44 0.23; Al(s) -6.57 -0.22 0.14; Al(s) -4.43 1.82 0.19"}, "run_times": ["a search for a fragment's poses with the learned potential PET-MAD (168 atoms): 2,713 s on 16 vCPUs (AMD EPYC).", "relaxations with a learned potential, and not DFT (168 atoms): 71 s on one shared H100.", "rev-vdW-DF2 relaxation of a slab, 4 runs (126 to 168 atoms): 84 to 1,284 s each on 16 vCPUs (AMD EPYC, Intel Xeon).", "rev-vdW-DF2 single point on a slab, with a search for lower electronic states, 3 runs (126 to 168 atoms): 59 to 588 s each on 16 vCPUs (AMD EPYC).", "r²SCAN+rVV10 single point on a slab, with a search for lower electronic states, 2 runs (126 to 168 atoms): 272 to 273 s each on 16 vCPUs (AMD EPYC).", "optB88-vdW single point on a slab, with a search for lower electronic states, 2 runs (126 to 168 atoms): 100 to 107 s each on 16 vCPUs (AMD EPYC).", "RPBE single point on a slab, with a search for lower electronic states, 2 runs (126 to 168 atoms): 68 to 102 s each on 16 vCPUs (AMD EPYC).", "rev-vdW-DF2 force constants of an adsorbate by finite differences in the DFT code, 7 runs (168 atoms): 826 to 2,042 s each on 16 vCPUs (AMD EPYC)."]}